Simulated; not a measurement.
{"formula": "Mg3Rh2Pd", "space_group": "Cmmm", "property": "orbital make-up of the electronic states", "method": {"name": "r²SCAN, with Löwdin's projections of the states", "program": "our DFT code", "known_error": "In our tests on 61 crystals, our DFT code and VASP agreed within 0.05 eV on a centre and 1 point on a share nine times in ten, but another choice of orbitals often changes a share by 10 to 60% of itself, and typically moves a centre by 0.1 eV, or by 0.3 for an early metal's d and 0.7 for a metal's p."}, "notes": ["Our DFT code projects the states on free atoms' orbitals, made orthogonal by Löwdin's method, and our own script averages over energy, so counts and shares are approximate.", "A shell's centre is the mean energy of the middle 80% of its filled states, over all its element's atoms, and its marks are the means around their 10% and 90% points. Its count includes its share of the bonds, so a formally empty shell has one too.", "Energies are from the Fermi level, and states are counted down to −12 eV. A shell may have gaps between its marks, so its centre is a mean and needn't be a level. Weight in a distant band can pull a mark far out, and the centre too.", "Densities of states are of both spins, and are converged to about 5%, except beside narrow peaks and in dips. Those at the Fermi level are averaged over about 0.1 eV, so beside a steep edge they take in its tail."], "caution": "Some of these results are doubtful; see the notes after them.", "structure": {"cell": {"a": 4.371, "b": 13.115, "c": 3.138}, "sites": [["Mg", "2a", 0, 0, 0], ["Mg", "4i", 0, 0.3303, 0], ["Rh", "4j", 0, 0.165, 0.5], ["Pd", "2c", 0.5, 0, 0.5]], "relaxed_in": "r²SCAN", "starting_structure": "a calculated one from the Alexandria database"}, "values": {"filled_shells": {"Rh 4d": {"electrons_per_atom": 8.9, "centre_eV": -1.71, "lower_mark_eV": -3.3, "upper_mark_eV": -0.6}, "Pd 4d": {"electrons_per_atom": 9.6, "centre_eV": -2.94, "lower_mark_eV": -4.1, "upper_mark_eV": -1.5}}, "states_at_the_fermi_level_per_eV_per_atom": 0.38, "mean_states_per_eV_per_atom_in_ranges_from_the_fermi_level": {"−1.5 to 0 eV": 1.16, "−0.3 to 0 eV": 0.44, "0 to 0.3 eV": 0.32, "0 to 1.5 eV": 0.24}, "shares_at_the_fermi_level_percent": {"Rh 4d": 52, "Pd 4d": 8, "the rest": 40}, "states_at_the_fermi_level_per_eV_per_atom_of_its_element": {"Rh 4d": 0.59, "Pd 4d": 0.18}}, "ground_state": {"method": "r²SCAN", "program": "our DFT code", "energy_above_hull_meV_per_atom": 0, "magnetic_order": "none"}, "notes_on_the_results": {"notes": ["Within 1.5 eV of the Fermi level the density of states, per eV and atom and averaged over about 0.1 eV, is highest (1.92) at −1.10 eV. It stays above half of that from −2.03 to −0.48 eV, which reaches beyond those 1.5 eV. Within 1.5 eV of the Fermi level it is lowest (0.15) at +0.90 eV.", "The rest of the states lies in shells that aren't named, such as most elements' outer s, or in no orbital, as between the atoms. At the Fermi level it is so large that the named shells are a poor description. Most metals' empty p shells aren't projected on, so their neighbours' counts and shares take in part of that weight."]}, "run_times": {"this_property": ["Our DFT code, r²SCAN single point with density of states (6 atoms, 891 k-points, 5,376-point k-mesh for the density of states): 26 s on 16 vCPUs (AMD EPYC)."]}}